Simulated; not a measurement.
{"formula": "ScCr2Pd9", "space_group": "P4/mmm", "property": "orbital make-up of the electronic states", "method": {"name": "r²SCAN, with Löwdin's projections of the states", "program": "our DFT code", "known_error": "In our tests on 61 crystals, our DFT code and VASP agreed within 0.05 eV on a centre and 1 point on a share nine times in ten, but another choice of orbitals often changes a share by 10 to 60% of itself, and typically moves a centre by 0.1 eV, or by 0.3 for an early metal's d and 0.7 for a metal's p."}, "notes": ["Our DFT code projects the states on free atoms' orbitals, made orthogonal by Löwdin's method, and our own script averages over energy, so counts and shares are approximate.", "A shell's centre is the mean energy of the middle 80% of its filled states, over all its element's atoms, and its marks are the means around their 10% and 90% points. Its count includes its share of the bonds, so a formally empty shell has one too.", "Energies are from the Fermi level, and states are counted down to −12 eV, or −17 for Sc 3d and Cr 3d. A shell may have gaps between its marks, so its centre is a mean and needn't be a level. Weight in a distant band can pull a mark far out, and the centre too.", "Densities of states are of both spins, and are converged to about 5%, except beside narrow peaks and in dips. Those at the Fermi level are averaged over about 0.1 eV, so beside a steep edge they take in its tail.", "The rest of the states lies in shells that aren't named, such as most elements' outer s, or in no orbital, as between the atoms. Most metals' empty p shells aren't projected on, so their neighbours' counts and shares take in part of that weight.", "The d shell of Sc is wide enough to take in part of the neighbours' states, so its weight in the filled states and at the Fermi level can be too high.", "The remaining notes are on the crystal's structure and ground state.", "r²SCAN puts the magnetic metals Cr, Fe and Co too low in energy beside many of their compounds, so one that has been made can seem unstable, most of all where that element is among its competing phases.", "r²SCAN can give a metal moments that are too large, or that the real one lacks, and can choose the wrong order."], "values": {"filled_shells": {"Sc 3d": {"electrons_per_atom": 1.7, "centre_eV": -2.74, "lower_mark_eV": -4.7, "upper_mark_eV": -0.7}, "Cr 3d": {"electrons_per_atom": 4.8, "centre_eV": -1.79, "lower_mark_eV": -4.3, "upper_mark_eV": -0.3}, "Pd 4d": {"electrons_per_atom": 9.3, "centre_eV": -2.79, "lower_mark_eV": -4.6, "upper_mark_eV": -0.8}}, "states_at_the_fermi_level_per_eV_per_atom": 0.94, "mean_states_per_eV_per_atom_in_ranges_from_the_fermi_level": {"−1.5 to 0 eV": 1.28, "−0.3 to 0 eV": 1.27, "0 to 0.3 eV": 0.57, "0 to 1.5 eV": 0.37}, "shares_at_the_fermi_level_percent": {"Pd 4d": 67, "Cr 3d": 23, "Sc 3d": 2, "the rest": 9}, "states_at_the_fermi_level_per_eV_per_atom_of_its_element": {"Sc 3d": 0.19, "Cr 3d": 1.27, "Pd 4d": 0.84}}, "structure": {"cell": {"a": 3.92, "c": 11.781}, "sites": [["Sc", "1a", 0, 0, 0], ["Cr", "2g", 0, 0, 0.3372], ["Pd", "1c", 0.5, 0.5, 0], ["Pd", "2e", 0, 0.5, 0.5], ["Pd", "2h", 0.5, 0.5, 0.335], ["Pd", "4i", 0, 0.5, 0.1705]], "relaxed_in": "r²SCAN", "starting_structure": "a calculated one from the Alexandria database"}, "ground_state": {"method": "r²SCAN", "program": "our DFT code", "energy_above_hull_meV_per_atom": 3, "magnetic_order": "antiferromagnetic"}, "notes_on_the_results": {"notes": ["Within 1.5 eV of the Fermi level the density of states, per eV and atom and averaged over about 0.1 eV, is highest (1.69) at the lower end of that range. Within 1.5 eV of the Fermi level it is lowest (0.15) at the upper end of that range."]}, "run_times": {"this_property": ["Our DFT code, r²SCAN single point with density of states (24 atoms, 7×7×7 k-mesh, 12×12×12 k-mesh for the density of states, spin-polarised): 3.5 min on 16 vCPUs (AMD EPYC)."]}}